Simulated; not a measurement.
{"formula": "K2Rh2NpS6", "space_group": "C2/m", "property": "band gap", "method": {"name": "HSE06, without phonons or spin–orbit coupling", "program": "dft", "known_error": "We have no test on such magnets, and in our tests on four magnetic dioxides of actinides HSE06 missed the measured gap by 0.3 eV on average."}, "notes": ["Whether the gap is direct is judged in the zone of the magnetic cell, which is twice as large as the crystal's primitive cell and folds its bands.", "Spin–orbit coupling, which is left out, splits a partly filled f shell, and may change this gap markedly.", "The remaining notes are on the crystal's structure and ground state.", "A partly filled 5f shell has several states in r²SCAN, and a calculation can end in one that is up to 0.1 eV per atom above the lowest, with another gap and another ranking of the magnetic orders.", "The ground state's moments on neptunium are the spins alone, without the orbital moments that spin–orbit coupling brings. The real moments on neptunium, and their order, may be quite different, or they may vanish.", "r²SCAN puts the filled 5f levels of neptunium too high and the empty ones too low, so the real gap may be much wider than r²SCAN's.", "r²SCAN can choose the wrong magnetic order, or give one to a crystal that really has none."], "caution": "Some of these results are doubtful; see the notes after them.", "structure": {"cell": {"a": 6.135, "b": 10.85, "c": 7.836, "beta": 104.03}, "sites": [["K", "4g", 0, 0.1583, 0], ["Rh", "4h", 0, 0.3338, 0.5], ["Np", "2c", 0, 0, 0.5], ["S", "4i", 0.3132, 0, 0.3134], ["S", "8j", 0.2387, 0.1841, 0.6834]], "relaxed_in": "r²SCAN", "starting_structure": "a calculated one from the Alexandria database"}, "values": {"band_gap_eV": 2.11, "gap_type": "indirect", "least_direct_gap_eV": 2.25, "band_gap_with_spin_orbit_eV": null}, "ground_state": {"method": "r²SCAN", "program": "dft", "energy_above_hull_meV_per_atom": 19, "band_gap_eV": 1.12, "band_gap_with_spin_orbit_eV": 1.0, "magnetic_order": "antiferromagnetic"}, "notes_on_the_results": {"notes": ["HSE06's state is the lower of two that were found with the d or f orbitals filled differently, by 6 meV per atom.", "HSE06 with spin–orbit coupling isn't set up here for magnets. The change that the coupling makes in r²SCAN would leave a gap of 1.99 eV, but what it does to this partly filled shell there needn't hold in HSE06."]}, "run_times": {"this_property": ["HSE06 single point with band energies (22 atoms, 20 k-points, bands at 9 k-points, spin-polarised): 18 min on 16 vCPUs (Intel Xeon).", "HSE06 single point with band energies (22 atoms, 20 k-points, bands at 9 k-points, spin-polarised): 5.6 min on 32 vCPUs (AMD EPYC).", "PBEsol+U single point, 2 runs (22 atoms, 6 k-points, spin-polarised): 30 to 55 s each on 4 vCPUs.", "PBEsol+U search for the lowest filling of the orbitals (22 atoms, 6 k-points, spin-polarised, light settings): 76 s on 4 vCPUs (AMD EPYC).", "Together these used 7.9 vCPU-hours."]}}